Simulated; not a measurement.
{"formula": "Cu2CdSnS4", "space_group": "I-42m", "property": "Bader charges", "method": {"name": "r²SCAN, with Bader's analysis of the density", "program": "our DFT code", "known_error": "In our tests on over 100 crystals, our DFT code's and VASP's mean charges of an element differed by 0.01 e in the median, and by about 0.3 e at most, in perchlorates, where our DFT code's match a calculation with all the electrons."}, "notes": ["A Bader charge is not an oxidation state: in a salt it's usually smaller, and in an alloy it also counts how the atoms share the space.", "Our own script averages the atoms' charges, and gives any maximum of the density on a bond between two like atoms of a non-metal or metalloid to those atoms.", "The values leave out spin–orbit coupling.", "The remaining notes are on the crystal's structure and ground state.", "The ground state's two gaps alone don't show whether spin–orbit coupling has inverted the bands.", "r²SCAN puts Cu's and Ag's filled d levels too high, so such a compound's gap is typically 0.6 to 1.1 eV too narrow, and can close."], "structure": {"cell": {"a": 5.583, "c": 10.879}, "sites": [["Cu", "4d", 0, 0.5, 0.25], ["Cd", "2a", 0, 0, 0], ["Sn", "2b", 0, 0, 0.5], ["S", "8i", 0.2415, 0.2415, 0.3603]], "relaxed_in": "r²SCAN", "starting_structure": "a calculated one from the Materials Project"}, "values": {"mean_charges_e": {"Cu": 0.54, "Cd": 0.92, "Sn": 1.51, "S": -0.88}, "mean_basin_volumes_Å3": {"Cu": 14.2, "Cd": 19.8, "Sn": 19.0, "S": 25.6}}, "ground_state": {"method": "r²SCAN", "program": "our DFT code", "energy_above_hull_meV_per_atom": 6, "magnetic_order": "none"}, "run_times": {"this_property": ["Our DFT code, r²SCAN single point with Bader charges (8 atoms, 245 k-points): 15 s on 4 vCPUs (AMD EPYC)."]}}